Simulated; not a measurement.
{"formula": "Fe3CuAl4", "space_group": "P4/mmm", "property": "relaxed structure and formation energy", "method": {"name": "r²SCAN", "program": "dft", "known_error": "On magnetic metals in our tests, it missed measured formation enthalpies by 0.08 eV per atom and volumes by 2% on average. Its competing phases and elements may have used one too. Put on one zero, their energies agreed within 0.13 meV per atom in nine of ten, but about one magnetic run in fifty ended in another state."}, "notes": ["A learned potential took the relaxation's first steps, and DFT finished it. No distortion of lower symmetry was looked for, except any that an order of spins or orbitals brings, so the crystal may be unstable against one.", "The hull is built from a list of measured and predicted phases of these elements, in the same method. Most of those were relaxed by a learned potential and then loosely by DFT, which in a few left the potential's cell as it was.", "In our tests the cohesive energies of 22 transition metals missed by 0.4 eV per atom on average, and a compound carries its elements' errors in proportion.", "The states at the Fermi level are averaged over about 0.1 eV.", "A label such as Fe1 counts that element's sites, in the structure's order.", "The formation energy is relative to ferromagnetic bcc Fe, fcc Cu and fcc Al.", "r²SCAN puts the magnetic metals Cr, Fe and Co too low in energy beside many of their compounds, so one that has been made can seem unstable, most of all where that element is among its competing phases. In our tests, the formation energies of CoSb, Co₂P, Zr₂Co, HfCo₂, FeGe, FeSi and Cr₃Si lay about 0.1 to 0.2 eV per atom above measured ones, but those of Pt's alloys with Cr or Fe (CrPt₃, FePt, FePt₃ and Fe₃Pt) lay about as far below.", "r²SCAN can give a metal moments that are too large, or that the real one lacks, and can choose the wrong order."], "structure": {"cell": {"a": 2.983, "c": 11.169}, "sites": [["Fe", "1a", 0, 0, 0], ["Fe", "2g", 0, 0, 0.2447], ["Cu", "1b", 0, 0, 0.5], ["Al", "2h", 0.5, 0.5, 0.125], ["Al", "2h", 0.5, 0.5, 0.3672]], "relaxed_in": "r²SCAN", "before_relaxation": {"source": "a calculated one from the Alexandria database", "space_group": "P4/mmm", "cell": {"a": 2.91, "c": 11.493}, "sites": [["Fe", "1a", 0, 0, 0], ["Fe", "2g", 0, 0, 0.2482], ["Cu", "1b", 0, 0, 0.5], ["Al", "2h", 0.5, 0.5, 0.125], ["Al", "2h", 0.5, 0.5, 0.3625]]}}, "values": {"formation_energy_eV_per_atom": -0.205, "energy_above_hull_meV_per_atom": 44, "cohesive_energy_eV_per_atom": 4.24, "band_gap_eV": 0.0, "states_at_fermi_level_per_eV_per_atom": 0.47, "unenhanced_sommerfeld_coefficient_mJ_per_K2_per_mol_of_atoms": 1.12, "density_g_per_cm3": 5.67, "volume_Å3_per_atom": 12.42, "magnetic_order": "antiferromagnetic", "kind_of_order_is_decided_in_this_method": true, "net_moment_μB_per_formula_unit": 0.0, "dimensions_of_bonding": 3, "is_polar": false, "nearest_neighbours_Å": {"Fe–Al": 2.5, "Cu–Al": 2.58}, "neighbours": {"Fe1": "8 Al at 2.53 Å and 6 Fe (2 at 2.73 and 4 at 2.98 Å)", "Fe2": "8 Al (4 at 2.50 and 4 at 2.51 Å), 1 Fe at 2.73 Å and 1 Cu at 2.85 Å", "Cu": "8 Al at 2.58 Å, 2 Fe at 2.85 Å and 4 Cu at 2.98 Å", "Al1": "8 Fe (4 at 2.50 and 4 at 2.53 Å) and 2 Al at 2.71 and 2.79 Å", "Al2": "4 Fe at 2.51 Å, 4 Cu at 2.58 Å and 6 Al (1 at 2.71, 1 at 2.97 and 4 at 2.98 Å)"}, "lowest_mixture_of_other_formulas": [{"formula": "FeCuAl2", "space_group": "P4/mmm", "share_of_atoms": 0.5, "formation_energy_eV_per_atom": -0.254, "structure_is_from": "Alexandria"}, {"formula": "Fe3Al4", "space_group": "C2/m", "share_of_atoms": 0.35, "formation_energy_eV_per_atom": -0.251, "structure_is_by_analogy": true}, {"formula": "Fe2Al", "space_group": "P-3m1", "share_of_atoms": 0.15, "formation_energy_eV_per_atom": -0.227, "structure_is_from": "Alexandria"}], "energy_above_that_mixture_meV_per_atom": 44}, "notes_on_the_results": {"notes": ["Another structure of this formula, one from Alexandria in space group P4/mmm too, with much the same sites but 2% larger in volume, lies 16 meV per atom below the crystal. That structure has a formation energy of −0.221 eV per atom and 12.6 Å³ per atom, and is listed with 8 atoms in its primitive cell. On its own mesh of k-points, that structure's gap is zero in r²SCAN."]}, "run_times": {"relaxation_and_ground_state": ["The learned potential PET-OMat, first guess at the structure, which DFT may not use (8 atoms): 16 s on 4 vCPUs (AMD EPYC).", "r²SCAN single point, 25 runs: from 5 s (8 atoms, 98 k-points, spin-polarised) to 50 s (16 atoms, 242 k-points, spin-polarised, light settings) on 4 vCPUs, summing to 9.6 min.", "r²SCAN relaxation, 8 runs: from 13 s (8 atoms, 392 k-points, spin-polarised, 4 steps) to 80 s (16 atoms, 196 k-points, spin-polarised, 7 steps) on 4 vCPUs, summing to 5.2 min.", "r²SCAN relaxation, 2 runs (spin-polarised): 10 s (8 atoms, 392 k-points, 6 steps) and 16 s (16 atoms, 243 k-points, 7 steps) on 16 vCPUs (AMD EPYC).", "r²SCAN single point, 8 runs (spin-polarised): from 18 s (16 atoms, 200 k-points, light settings) to 3.0 min (16 atoms, 256 k-points, light settings) on 4 vCPUs, summing to 6.9 min.", "r²SCAN single point (16 atoms, 256 k-points, spin-polarised, light settings): 41 s on 16 vCPUs (AMD EPYC).", "r²SCAN single point with band energies (16 atoms, 432 k-points, bands at 121 k-points, spin-polarised): 28 s on 16 vCPUs (AMD EPYC).", "Together these used 1.9 vCPU-hours."]}}